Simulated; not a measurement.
{"formula": "U2Ir2In", "space_group": "P4/mbm", "property": "Bader charges", "method": {"name": "r²SCAN, with Bader's analysis of the density", "program": "our DFT code", "known_error": "In our tests on over 100 crystals, our DFT code's and VASP's mean charges of an element differed by 0.01 e in the median, and by about 0.3 e at most, in perchlorates, where our DFT code's match a calculation with all the electrons."}, "notes": ["A Bader charge is not an oxidation state: in a salt it's usually smaller, and in an alloy it also counts how the atoms share the space.", "Our own script averages the atoms' charges, and gives any maximum of the density on a bond between two like atoms of a non-metal or metalloid to those atoms.", "Electrons between the atoms, as in an electride, count as an atom's unless the density has a maximum there.", "The values leave out spin–orbit coupling.", "The remaining notes are on the crystal's structure and ground state.", "A partly filled 5f shell has several states in r²SCAN, and a calculation can end in one that is up to 0.1 eV per atom above the lowest, with another gap and another ranking of the magnetic orders. In our tests, r²SCAN's volumes for metals with moments on uranium ran from 4% too small to 7% too large.", "DFT can miss strong correlation in the 5f bands of uranium, so the real states at the Fermi level may be quite different.", "r²SCAN can give a metal moments that are too large, or that the real one lacks, and can choose the wrong order."], "caution": "The crystal's structure or ground state is in some doubt; see the notes after the results.", "structure": {"cell": {"a": 7.664, "c": 3.604}, "sites": [["U", "4g", 0.1661, 0.6661, 0], ["Ir", "4h", 0.3619, 0.8619, 0.5], ["In", "2b", 0, 0, 0.5]], "relaxed_in": "r²SCAN", "starting_structure": "a calculated one from the Materials Project"}, "values": {"mean_charges_e": {"U": 1.48, "Ir": -1.47, "In": -0.02}, "mean_basin_volumes_Å3": {"U": 19.6, "Ir": 22.5, "In": 21.7}}, "ground_state": {"method": "r²SCAN", "program": "our DFT code", "energy_above_hull_meV_per_atom": 0, "magnetic_order": "antiferromagnetic", "kind_of_order_is_decided_in_this_method": false}, "notes_on_the_results": {"notes": ["The remaining notes are on the crystal's structure and ground state.", "The ground state's moments on uranium are the spins alone, without the orbital moments that spin–orbit coupling brings. The real moments on uranium, and their order, may be quite different, and in many such metals they vanish.", "The magnetic order is undecided, since the lowest states are too close to rank with confidence.", "In its magnetic order, a distortion shifts atoms by up to 0.01 Å, which is averaged out in the structure that is given."]}, "run_times": {"this_property": ["Our DFT code, r²SCAN single point with Bader charges (20 atoms, 256 k-points, spin-polarised): 2.0 min on 16 vCPUs (AMD EPYC)."]}}